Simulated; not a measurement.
{"formula": "NaCr2CmO8", "space_group": "I-4m2", "property": "electric field gradients and quadrupole couplings", "method": {"name": "r²SCAN", "program": "dft", "known_error": "In our tests on 74 crystals, none a known magnet or with a U, 83 quadrupole couplings lay typically 10% from the measured ones, but small ones can be far off, and in four salts with nearly degenerate d orbitals Fe's Mössbauer splittings were mostly 1.6 to 3 times too large."}, "notes": ["The gradients are for atoms at rest. Vzz is the tensor's principal value of largest size. A coupling is the size of eQVzz/h, for the isotope's tabulated quadrupole moment Q (Stone, IAEA, INDC(NDS)-0833, 2021). A site's number counts its element's sites in the structure's order.", "Spin–orbit coupling is left out, which can move the gradients at and beside Cm. In our tests it moved some heavy elements' by next to nothing, and Bi's in Bi₂Se₃ by over half.", "The gradients are those of the magnetic state, whose order, uneven filling of the orbitals or slight distortion can give a site a gradient or an asymmetry that the structure's symmetry forbids. Where it makes a site's atoms differ, the largest is given. An NQR line leaves out the hyperfine field of that order, which would split it.", "The remaining notes are on the crystal's structure and ground state.", "Nearly all the compounds of Cm from which the hull is built are copies of like elements' compounds, so a missing competing phase is likelier than usual.", "The gap in r²SCAN is typically 20 to 30% too narrow, by our tests.", "With spin–orbit coupling a gap in r²SCAN is usually too narrow, so it needn't be nearer the real one than the gap without.", "r²SCAN can choose the wrong magnetic order, or give one to a crystal that really has none."], "values": {"sites": {"Na": {"Vzz_1e21_V_per_m2": 0.51, "asymmetry": 0.0, "Vzz_axis": "along c", "isotope": "23Na", "quadrupole_coupling_size_MHz": 1.27, "highest_NQR_line_MHz": 0.636}, "Cr1": {"Vzz_1e21_V_per_m2": -0.29, "asymmetry": 0.04, "isotope": "53Cr", "quadrupole_coupling_size_MHz": 1.04, "highest_NQR_line_MHz": 0.519}, "Cr2": {"Vzz_1e21_V_per_m2": -2.58, "asymmetry": 0.0, "isotope": "53Cr", "quadrupole_coupling_size_MHz": 9.36, "highest_NQR_line_MHz": 4.68}, "Cm": {"Vzz_1e21_V_per_m2": null}, "O1": {"Vzz_1e21_V_per_m2": 4.08, "asymmetry": 0.04, "isotope": "17O", "quadrupole_coupling_size_MHz": 2.53, "highest_NQR_line_MHz": 0.758}, "O2": {"Vzz_1e21_V_per_m2": 3.17, "asymmetry": 0.46, "isotope": "17O", "quadrupole_coupling_size_MHz": 1.96, "highest_NQR_line_MHz": 0.567}}}, "structure": {"cell": {"a": 7.247, "c": 6.295}, "sites": [["Na", "2a", 0, 0, 0], ["Cr", "2b", 0, 0, 0.5], ["Cr", "2c", 0, 0.5, 0.25], ["Cm", "2d", 0, 0.5, 0.75], ["O", "8i", 0.1827, 0, 0.3464], ["O", "8i", 0.3227, 0, 0.9124]], "relaxed_in": "r²SCAN", "starting_structure": "a guess, made by putting other elements into another crystal's structure, with its cell estimated from like compounds, by learned potentials and a fit to DFT's volumes"}, "ground_state": {"method": "r²SCAN", "program": "dft", "energy_above_hull_meV_per_atom": 0, "magnetic_order": "antiferromagnetic"}, "notes_on_the_results": {"notes": ["In 10²¹ V/m², Vzz comes out as +6.63 (asymmetry 0.00) at Cm. That isn't given as a value, since the f shell may be partly filled, and this calculation can't be relied on for which of its orbitals are filled."]}, "run_times": {"this_property": ["r²SCAN single point with electric field gradients (24 atoms, 128 k-points, spin-polarised): 60 s on 16 vCPUs (Intel Xeon)."]}}